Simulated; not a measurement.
{"material": "amorphous Ta₉₄Hf₆ oxide", "nominal_atomic_percent": {"Hf": 1.73, "O": 71.18, "Ta": 27.09}, "how_its_cells_were_made": "The learned potential PET-MAD-S 1.6 cooled 6 melts of about 98 atoms (starting temperature 4200 to 4500 K) at 92 to 99 K/ps, with its pressure corrected to DFT's, to 45% of their starting temperature, and then to 300 K in a few ps. VASP, in r²SCAN+rVV10 without spin, then relaxed each glass's atoms and volume at 0 K. Springs kept the hot anions from pairing. So fast a quench leaves more disorder than a real glass has, and the composition may really crystallise or unmix.", "cell": "Number 5 of 6. One cell's values scatter about the glass's.", "atoms_in_the_cell": {"Hf": 1, "O": 72, "Ta": 28}, "structure": {"method": "A learned potential's quench, last relaxed in r²SCAN+rVV10 by our DFT code.", "cubic_cell_side_angstrom": 11.22, "positions_angstrom": {"Hf": [[8.95, 5.99, 10.2]], "O": [[0.51, 6.44, 6.62], [3.16, 5.38, 4.11], [10.28, 0.79, 0.34], [7.66, 4.45, 9.82], [3.31, 9.97, 7.8], [10.77, 6.83, 9.42], [8.02, 3.27, 4.43], [5.49, 5.51, 10.72], [6.75, 1.47, 5.98], [6.0, 2.3, 0.1], [8.5, 3.01, 0.88], [9.52, 0.78, 5.17], [1.02, 2.76, 10.97], [9.14, 1.04, 2.79], [3.1, 1.34, 0.48], [9.62, 7.26, 0.48], [6.25, 8.97, 6.62], [9.58, 10.89, 7.72], [10.29, 4.59, 10.69], [1.47, 8.23, 9.7], [9.45, 5.07, 5.96], [4.82, 10.85, 2.01], [6.47, 1.62, 2.91], [2.89, 7.45, 7.83], [7.94, 7.2, 8.86], [3.85, 3.84, 7.57], [2.06, 5.18, 8.97], [0.84, 3.93, 7.0], [5.13, 0.12, 10.74], [2.05, 4.51, 1.82], [3.94, 3.58, 10.29], [4.07, 8.79, 0.15], [2.95, 1.52, 8.79], [9.04, 10.06, 10.59], [7.94, 5.67, 0.85], [2.13, 10.1, 1.83], [6.93, 7.98, 3.55], [2.15, 8.13, 3.5], [5.37, 8.43, 9.02], [7.66, 10.96, 1.18], [5.63, 2.05, 8.51], [0.71, 9.9, 7.24], [4.01, 6.35, 2.0], [2.14, 2.9, 5.16], [3.72, 2.69, 2.66], [2.75, 10.39, 10.08], [9.08, 9.17, 5.68], [0.22, 9.14, 4.8], [9.05, 8.91, 2.31], [1.07, 1.27, 7.3], [5.75, 4.33, 1.79], [11.11, 2.66, 1.94], [5.97, 5.35, 4.21], [5.33, 5.93, 8.05], [8.53, 6.0, 3.47], [11.09, 10.82, 2.74], [0.65, 0.32, 4.95], [11.13, 9.44, 0.66], [10.85, 3.14, 4.6], [7.34, 6.78, 6.08], [3.8, 1.53, 6.29], [7.16, 10.68, 4.38], [6.52, 7.73, 1.03], [1.65, 1.53, 3.06], [6.65, 4.15, 6.49], [0.39, 11.01, 9.6], [3.06, 10.98, 4.29], [4.84, 3.05, 4.73], [0.51, 5.77, 3.92], [9.57, 2.06, 9.59], [3.58, 6.78, 10.18], [1.25, 6.93, 1.16]], "Ta": [[3.29, 1.69, 4.32], [6.5, 7.38, 7.76], [1.21, 6.71, 8.3], [4.03, 5.14, 9.22], [3.43, 10.62, 0.68], [4.63, 4.46, 3.29], [3.53, 8.69, 9.23], [10.55, 10.41, 6.02], [9.62, 10.56, 1.37], [7.03, 4.04, 0.32], [4.86, 7.02, 0.51], [11.2, 4.83, 5.52], [8.09, 7.29, 2.12], [10.28, 2.82, 0.01], [0.19, 7.81, 11.16], [7.33, 8.99, 5.08], [1.81, 11.04, 8.34], [4.48, 1.77, 9.96], [10.86, 1.5, 3.65], [5.54, 2.7, 6.65], [1.47, 10.02, 3.69], [6.17, 0.73, 1.29], [2.01, 6.35, 2.92], [2.28, 2.71, 7.09], [9.8, 0.15, 9.51], [7.71, 5.11, 5.02], [1.86, 2.73, 1.45], [7.78, 1.36, 4.33]]}}, "density": {"method": "The volume that VASP's r²SCAN+rVV10 gave after the learned potential's quench.", "known_error": "It was 4% from the measured density (root mean square) in 45 oxide glasses and dense films.", "g_per_cm3": 7.52}, "thermal_conductivity": {"method": "Calculated by the harmonic theory of Allen and Feldman, in r²SCAN+rVV10 without spin, by our plane-wave PAW DFT code. That relaxed the cell's atoms again at its volume, to 0.003 eV/Å, and found its force constants by perturbation theory, at 500 eV and Γ. They were interpolated to 4×4×4 wavevectors, with the long-ranged forces of the Born charges. A mode's diffusivity sums its couplings to the others by the heat flux, and we gave that sum's delta function a Gaussian's standard deviation of 1.1 meV, which is four spacings of the lower half of the modes. The modes have Bose–Einstein statistics, and the structure is frozen at every temperature. Anharmonicity, the long free paths of sound waves, any electrons' heat and a film's interfaces are left out.", "known_error": "It usually reads low, and it failed its check on films. For about 55 bulk oxide glasses at room temperature, it gave a median 0.8 of the measured value, and 0.65 to 1.1 for eight in ten. About a quarter of those were measured as diffusivities, which we multiplied by our own heat capacities. For 19 oxide and nitride films the median was 0.8 too, but that range was 0.5 to 1.6, and it predicted the changes between one laboratory's films no better than assuming none. In–Zn and In–Ga–Zn oxides read 0.45 to 0.75, and no oxide of Hf or Zr could be checked. Other temperatures are nearly unchecked, and the cold values can be much lower still, as Si₃N₄'s was at 100 K.", "at_300_k_w_per_m_k": 0.634, "along_x_y_and_z_at_300_k_w_per_m_k": [0.659, 0.651, 0.591], "by_temperature_w_per_m_k": {"100 K": 0.329, "150 K": 0.442, "200 K": 0.525, "250 K": 0.587, "300 K": 0.634, "400 K": 0.695, "500 K": 0.731, "600 K": 0.753}}, "dielectric_response": {"method": "Perturbation theory in r²SCAN+rVV10 by our DFT code, on a shifted 2×2×2 mesh, with the ions' part from the harmonic modes at Γ. One soft mode can dominate that part in a cell.", "known_error": "These weren't themselves checked against measurements. In 356 oxide cells both constants were a median 2% above those of a method in VASP, whose static constant erred by about 25% against measured oxides. That one was 1.6 to 1.8 times too high for five of nine films with much La or Zr, and only 0.4 to 0.6 of the four highest measured constants, those of Nb₂O₅, SrTa₂O₆, LaLuO₃ and a bismuth borate.", "electronic_dielectric_constant": 4.25, "static_dielectric_constant": 17.6, "mean_born_charges_e": {"Hf": 5.18, "O": -2.45, "Ta": 6.12}}, "run_times": ["r²SCAN+rVV10 relaxation, perturbation theory with a field and Allen–Feldman sums in our DFT code (101 atoms): 693 s on 16 vCPUs (AMD EPYC)."]}